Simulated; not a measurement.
{"formula": "IrH7F12", "space_group": "C2/m", "property": "relaxed structure and formation energy", "method": {"name": "r²SCAN+rVV10", "program": "dft", "known_error": "On molecular and organic crystals with hydrogen in our tests, none with a Hubbard U, it put 14 formation energies 0.1 eV per atom below their measured enthalpies, and made volumes 5% too small, on average. Its competing phases and elements may have used any of our builds. Put on one zero, their energies agreed within 0.13 meV per atom in nine of ten, but about one magnetic run in fifty ended in another state."}, "notes": ["A learned potential took the relaxation's first steps, and DFT finished it. No distortion of lower symmetry was looked for, except any that an order of spins or orbitals brings, so the crystal may be unstable against one.", "The values with spin–orbit coupling rest on a further run, with no atom moved and the spins started along c. All the others leave it out.", "The hull is built from a list of measured and predicted phases of these elements, in the same method. Most of those were relaxed by a learned potential and then loosely by DFT, which in a few left the potential's cell as it was.", "In our tests the cohesive energies of 22 transition metals missed by 0.4 eV per atom on average, and a compound carries its elements' errors in proportion.", "The formation energy leaves out zero-point energy, which matters with so much hydrogen.", "The cohesive energy is relative to free atoms, and not to free molecules.", "A label such as H1 counts that element's sites, in the structure's order.", "The formation energy is relative to fcc Ir, H₂ molecules and F₂ molecules.", "Our list of phases has no other structure of this formula, so none was compared.", "Its gap is called direct or indirect in the zone of the magnetic cell, which is twice as large as the crystal's primitive cell and folds its bands.", "Without a U, the gap in r²SCAN+rVV10 of a compound with moments on an open d shell can be several times too narrow.", "The magnetic orders were compared without spin–orbit coupling, which is strong on Ir, and can change which is lowest.", "r²SCAN+rVV10 can choose the wrong magnetic order, or give one to a crystal that really has none."], "caution": "Some of these results are doubtful; see the notes after them.", "values": {"formation_energy_eV_per_atom": -1.656, "energy_above_hull_meV_per_atom": 6, "cohesive_energy_eV_per_atom": 3.39, "band_gap_eV": 0.56, "gap_is_direct": true, "least_direct_gap_eV": 0.56, "density_g_per_cm3": 3.63, "volume_Å3_per_atom": 9.79, "magnetic_order": "antiferromagnetic", "kind_of_order_is_decided_in_this_method": true, "net_moment_μB_per_formula_unit": 0.0, "formation_energy_with_spin_orbit_eV_per_atom": -1.665, "band_gap_with_spin_orbit_eV": 0.5, "dimensions_of_bonding": 0, "is_polar": false, "nearest_neighbours_Å": {"H–F": 0.98, "Ir–F": 1.87}, "neighbours": {"Ir": "6 F (4 at 1.87 and 2 at 1.92 Å) [IrF₆ octahedron]", "H1": "2 F at 1.14 Å (180° apart)", "H2 and H3": "1 F at 0.98 to 0.99 Å, facing 1 F at 1.39 to 1.44 Å (F–H···F 172 to 174°)", "H4": "2 F at 1.03 and 1.30 Å (171° apart)", "F1": "1 H at 1.44 Å (bonded to another atom) and 1 Ir at 1.92 Å", "F2": "1 H at 0.98 Å", "F3": "2 H at 0.99 and 1.30 Å (118° apart)", "F4": "2 H at 1.03 and 1.14 Å (115° apart)", "F5": "1 Ir at 1.87 Å"}, "lowest_mixture_of_other_formulas": [{"formula": "HF", "space_group": "Cmc2_1", "share_of_atoms": 0.7, "formation_energy_eV_per_atom": -1.678, "structure_is_from": "our own calculations"}, {"formula": "IrF6", "space_group": "Pnma", "share_of_atoms": 0.233, "formation_energy_eV_per_atom": -1.646, "structure_is_from": "the Materials Project"}, {"formula": "IrF3", "space_group": "R-3c", "share_of_atoms": 0.067, "formation_energy_eV_per_atom": -1.545, "structure_is_from": "the Materials Project"}], "energy_above_that_mixture_meV_per_atom": 6}, "structure": {"cell": {"a": 14.305, "b": 5.739, "c": 5.049, "beta": 109.19}, "sites": [["Ir", "2a", 0, 0, 0], ["H", "2d", 0, 0.5, 0.5], ["H", "4i", 0.186, 0, 0.8296], ["H", "4i", 0.273, 0, 0.5933], ["H", "4i", 0.3641, 0, 0.3719], ["F", "4i", 0.0801, 0, 0.7601], ["F", "4i", 0.2562, 0, 0.8498], ["F", "4i", 0.2769, 0, 0.4005], ["F", "4i", 0.4273, 0, 0.3166], ["F", "8j", 0.0796, 0.2343, 0.2202]], "relaxed_in": "r²SCAN+rVV10", "before_relaxation": {"source": "a guess, made by putting other elements into another crystal's structure, and relaxing or resizing it with learned potentials", "space_group": "C2/m", "cell": {"a": 14.464, "b": 6.078, "c": 5.108, "beta": 109.62}, "sites": [["Ir", "2a", 0, 0, 0], ["H", "2d", 0, 0.5, 0.5], ["H", "4i", 0.1834, 0, 0.8184], ["H", "4i", 0.2692, 0, 0.5809], ["H", "4i", 0.3636, 0, 0.3727], ["F", "4i", 0.0815, 0, 0.7635], ["F", "4i", 0.253, 0, 0.8328], ["F", "4i", 0.2771, 0, 0.3949], ["F", "4i", 0.4269, 0, 0.3224], ["F", "8j", 0.0794, 0.2171, 0.2249]]}}, "notes_on_the_results": {"notes": ["The strongest bonds, judged by their lengths, form separate H₅F₄, IrF₆ and HF groups, and the shortest contact between those is H–F at 1.39 Å. Between atoms other than H it is F–F at 2.38 Å.", "By the formula's charges, its Ir has four 5d electrons, and in an octahedron spin–orbit coupling usually leaves such an ion with no moment (J = 0). So the real crystal may well have no moments on Ir, and no order of them. In our tests K₂OsBr₆ and Ba₂YIrO₆ kept their moments even with the coupling, though both are really non-magnetic (Warzanowski et al., doi:10.1103/PhysRevB.108.125120, 2023; and Hammerath et al., arXiv:1707.06027, 2017)."]}, "run_times": {"relaxation_and_ground_state": ["The learned potential PET-MAD, first guess at the structure, which DFT may not use (20 atoms): 13 s on 4 vCPUs (Intel Xeon).", "r²SCAN+rVV10 single point, 10 runs (spin-polarised): from 5 s (20 atoms, 72 k-points, light settings) to 12 s (40 atoms, 36 k-points, light settings) on 16 vCPUs, summing to 81 s.", "r²SCAN+rVV10 single point (20 atoms, 64 k-points, light settings): 6 s on 4 vCPUs (Intel Xeon).", "r²SCAN+rVV10 relaxation, 4 runs (spin-polarised): from 10 s (20 atoms, 200 k-points, 2 steps) to 33 s (40 atoms, 150 k-points, 2 steps) on 16 vCPUs (Intel Xeon), summing to 88 s.", "r²SCAN+rVV10 single point with band energies, 3 runs (40 atoms, spin-polarised): from 49 s (150 k-points, bands at 229 k-points) to 3.4 min (150 k-points, bands at 45 k-points) on 16 vCPUs, summing to 5.2 min.", "r²SCAN+rVV10+SOC single point with band energies (40 atoms, 36 k-points, bands at 14 k-points): 2.0 min on 16 vCPUs (Intel Xeon).", "Together these used 2.7 vCPU-hours."]}}